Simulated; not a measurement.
{"formula": "Y4Ti3GeO14", "space_group": "R-3m", "property": "point defect", "of": {"defect": "Al on Ti's site"}, "method": {"name": "r²SCAN supercell at one k-point, searched from several starting structures in PBEsol, relaxed in VASP, given its energies by single points in our DFT code, corrected for its size, and set against HSE06's band edges", "program": "VASP 6.6.1 for the supercells' structures, with our DFT code for their energies, our DFT code for the band edges and the permittivity, and pydefect 0.10.1 for the correction", "known_error": "Twenty-four acceptors' levels were 0.26 eV from measured ones on average, and mostly too deep; formation energies were 0.5 eV off for Schottky and Frenkel pairs, nearly all in halides, and a like calculation of neutral oxygen vacancies was 0.8 eV off. All those tests but the oxygen vacancies' had VASP's energies for the supercells, and not our DFT code's. The cells weren't relaxed again in our DFT code, which would usually change the energies only slightly."}, "notes": ["Charges from +3 to −1 were calculated, in a supercell of 88 atoms whose images lie 10.1 Å apart. There, at one mean-value k-point, away from Γ, VASP relaxed 14 defect structures with PBEsol, and then, with r²SCAN, the best at each charge that the defect held. A relaxation stops, often at its first step in the second functional, once it is predicted to gain under 4 meV more in the first or 8 meV in the second, and that gain is counted. One that runs out of steps may have up to 50 meV left. The size correction (after Kumagai and Oba) uses a static permittivity of 42 to 103 by axis.", "This Al has no valence electron left to give once the defect's charge is −1, so at +1 the further holes are on the host's atoms. Only the nearest neighbours are listed, so longer bonds may be left out. In such a compound of Ti, HSE06's gap may be too wide as well as too narrow, and the levels' depths err with it. The edges' error also passes into the formation energies of charged states, and of those with a shallow or localised carrier.", "The remaining notes are on the crystal's structure and ground state.", "In a wide-gap oxide of Ti, V, Nb, Ta, Mo or W, the gap in r²SCAN is typically 0 to 15% below the measured edge of absorption, by our tests."], "caution": "Some of these results are doubtful; see the notes after them.", "values": {"host_band_gap_eV": 4.49, "stable_charges": [-1], "further_charges_may_be_stable": true, "transition_levels": [], "formation_energy_with_fermi_level_at_valence_band_top_eV": {"-1": 2.46}, "formation_energy_with_fermi_level_in_mid_gap_eV": 0.21, "growth_for_these_energies": {"favours_the_defect": "most", "chemical_potentials_from_elements_at_0_K_eV": {"Al": -6.78, "Ti": -8.07}, "in_equilibrium_with": ["the phases into which the crystal would decompose, in its place", "O₂ gas at 1000 K and 1 bar", "solid Y₂Ge₂O₇ from the Materials Project", "solid Y₂Ti₂O₇ (structure by analogy)", "solid Y₂TiO₅ from the Materials Project", "solid YAlGeO₅ from the Materials Project"]}}, "structure": {"cell": {"a": 7.116, "c": 17.373}, "sites": [["Y", "3a", 0, 0, 0], ["Y", "9d", 0.5, 0, 0.5], ["Ti", "9e", 0.5, 0, 0], ["Ge", "3b", 0, 0, 0.5], ["O", "6c", 0, 0, 0.1255], ["O", "18h", 0.132, 0.868, 0.4435], ["O", "18h", 0.1362, 0.8638, 0.6949]], "relaxed_in": "r²SCAN", "starting_structure": "a guess, made by putting other elements into another crystal's structure, and relaxing or resizing it with learned potentials"}, "ground_state": {"method": "r²SCAN", "program": "our DFT code", "energy_above_hull_meV_per_atom": 6, "magnetic_order": "none"}, "notes_on_the_results": {"notes": ["Aligned by the mean electrostatic potential, HSE06's valence-band top lies 0.73 eV below r²SCAN's, and its conduction-band bottom 0.54 eV above r²SCAN's, whose gap is 3.22 eV with the supercell's settings. Unless it is said below, a deep level stays put while those edges move, so its depth changes by that edge's shift.", "The formation energies and levels are from single points in our DFT code with r²SCAN, at the same k-point, on the structures that VASP relaxed: the perfect cell's and the defect's at charges of +3, +2, +1 and −1, and also as the trapped hole distorts it. The elements' energies are our DFT code's too, as the chemical potentials are. The structures, the spins, the orbitals that decide which states count and the relaxation that follows a capture are VASP's. So are r²SCAN's own gap and band edges above.", "At a charge of −1, it has 6 O at 1.92 Å, where Ti had 6 O at 1.96 Å. At a charge of +1, it has 6 O at 1.80 to 1.94 Å, where Ti had 6 O at 1.96 Å, and one O atom has moved 0.8 Å off its site, and two O have formed a bond of 1.54 Å. At a charge of +2, with one unpaired electron and 81% of the atoms' spin on three O, it has 6 O at 1.76 to 2.03 Å, where Ti had 6 O at 1.96 Å, and lies 0.3 Å off the site, and one O atom has moved 0.9 Å off its site, and two O have formed a bond of 1.41 Å.", "These energies put the crystal 6 meV per atom above its competing phases of other formulas, which is within the functional's error, so it is taken as level with them, which narrows the chemical potentials' range or fixes them.", "The following capture's numbers are only for information, and aren't settled, since the energy of one of its two charges isn't. At a charge of 0 the defect can capture an electron from the conduction-band bottom, which frees 3.66 eV. The atoms then move, by 3.4 amu^½ Å in mass-weighted distance, and give 1.21 eV to phonons, so the emission peaks at 2.45 eV. Of that relaxation, 0.35 eV is the correction for the cell's size, mostly for the ions' polarisation beyond it. The motion and its forces are only those within the cell. By the forces that set off that motion, the phonons' mean energy is 57 meV, and so the Huang–Rhys factor is 21. That makes the band 0.62 eV wide at half its height in the cold, and 0.69 eV at 300 K. The two states' parabolas cross 1.2 eV up, which is the classical barrier to capture without light. Any error in HSE06's gap passes into these energies. This capture is at the level (0/−1), 0.83 eV above the valence-band top and 3.66 eV below the conduction-band bottom. That isn't among the levels above, since the state at a charge of 0 misses being stable by 0.07 eV where it comes nearest. In that state the hole traps itself. 70% of its orbital is on one O. The O's bond to Ge, of 1.90 Å, lengthens by 0.05 Å, its bond to Al, of 1.93 Å, lengthens by 0.01 Å, and its 2 bonds to Y, of 2.45 Å, lengthen by between 0.23 and 0.41 Å. The O moves 0.24 Å relative to those neighbours.", "At a charge of +1, but for the move of the valence-band top to HSE06's, holes are bound hardly more deeply than in the perfect crystal, if at all, and may lie on the host. So that charge isn't counted. Whether a charge more positive than −1 is stable isn't known, since that turns on an energy that this method can't give.", "These numbers aren't settled, and are only for information. With the Fermi level at the valence-band top, the formation energy came out at −0.18 eV at a charge of +2, 0.67 eV at +1 and 1.63 eV at 0. Counted from the valence-band top, the runs put the level (+2/+1) at 0.85 eV and the level (+1/−1) at 0.90 eV.", "O₂ is taken as no richer than at 1000 K and 1 bar, and all else is at 0 K. With the Fermi level less than 2.03 eV below the conduction-band bottom its energy is below zero, so it would form until it had pushed the Fermi level back."]}, "run_times": {"this_property": ["Our DFT code, r²SCAN single point (22 atoms, 50 k-points): 5 s on 4 vCPUs (AMD EPYC).", "Our DFT code, HSE06 single point with band energies (22 atoms, 3×3×3 k-mesh, bands at 2 k-points): 47 s on 16 vCPUs (AMD EPYC).", "Our DFT code, r²SCAN single point with band energies (22 atoms, 4×4×4 k-mesh, bands at 4 k-points): 7 s on 4 vCPUs (AMD EPYC).", "Our DFT code, r²SCAN DFPT Γ-point phonons, permittivity and Born charges with their ground state (22 atoms, 50 k-points, further k-points of its own for the field's response): 40 s on 16 vCPUs (AMD EPYC).", "pydefect, finite-size charge corrections, 22 runs: 2 to 5 s each on 4 vCPUs, summing to 55 s.", "Our DFT code, r²SCAN single point, 6 runs (88 atoms, 1 k-point): from 17 s to 71 s (spin-polarised, charged cell) on 4 vCPUs (Intel Xeon), summing to 4.2 min.", "Our DFT code, r²SCAN single point with band energies (22 atoms, 4×4×4 k-mesh, bands at 14 k-points): 33 s on 4 vCPUs (Intel Xeon).", "Its runs, timed or not, include those on the perfect crystal, and any on an element, but not those behind its hull of competing phases."]}}